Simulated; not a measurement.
{"formula": "Na3OCl", "space_group": "Pm-3m", "property": "point defect", "of": {"defect": "Mg on Na's site"}, "method": {"name": "HSE06 supercell at one k-point, with the atoms held where r²SCAN left them after a search in PBEsol, and corrected for its size", "program": "VASP 6.6.1, with our DFT code for the band gap and the permittivities, and pydefect 0.10.1 for the correction"}, "notes": ["Charges from +1 to −1 were calculated, in a supercell of 50 atoms whose images lie 10.0 Å apart. There, at one mean-value k-point, away from Γ, VASP relaxed eleven defect structures with PBEsol, and then, with r²SCAN, the best at each charge that the defect held. A relaxation stops, often at its first step in the second functional, once it is predicted to gain under 4 meV more in the first or 8 meV in the second, and that gain is counted. One that runs out of steps may have up to 50 meV left. The size correction (after Kumagai and Oba) uses a static permittivity of 14.5.", "Only the nearest neighbours are listed, so longer bonds may be left out.", "The remaining notes are on the crystal's structure and ground state.", "The gap in r²SCAN is typically 20 to 30% too narrow, by our tests."], "caution": "Some of these results are doubtful; see the notes after them.", "values": {"host_band_gap_eV": 3.58, "stable_charges": [1, 0], "further_charges_may_be_stable": true, "transition_levels": [{"charges": "+1/0", "above_valence_band_eV": 3.56, "below_conduction_band_eV": 0.03, "kind": "shallow donor"}]}, "structure": {"cell": {"a": 4.466}, "sites": [["Na", "3c", 0, 0.5, 0.5], ["O", "1b", 0.5, 0.5, 0.5], ["Cl", "1a", 0, 0, 0]], "relaxed_in": "r²SCAN", "starting_structure": "a measured one from the Crystallography Open Database"}, "ground_state": {"method": "r²SCAN", "program": "our DFT code", "energy_above_hull_meV_per_atom": 7, "magnetic_order": "none"}, "notes_on_the_results": {"notes": ["VASP then ran HSE06 on two of the defect's structures and on the perfect cell, with the atoms held. Those are the states that were stable in r²SCAN or might become so, and the hybrid hasn't tested any other charge. The valence-band top is the perfect cell's highest level, moved by r²SCAN's step from its k-point to the true top, and the gap of 3.6 eV is HSE06's by our DFT code.", "As the Fermi level rises through the gap, the defect's charge goes from +1 to 0. (+1/0) is shallow: no deeper state of its electron was found, and a hydrogen-like model with a calculated band mass of 0.39 free-electron masses binds it by roughly 0.025 eV. No negative state was found to be stable in the gap.", "Counting from the valence-band top, the study from r²SCAN's energies, in the same gap, has (+1/0) shallow, about 0.025 eV from the conduction-band bottom by a hydrogen-like model.", "At a charge of +1, it has 2 O at 1.91 Å, where Na had 2 O at 2.23 Å.", "In HSE06 some of the charge is in a band at a charge of 0, so that state is left out.", "At a charge of −1 the extra electrons spread widely from each of the search's usual starting structures that settled in PBEsol, whose conduction band lies too low. So three distorted starting structures were relaxed again at a k-point where that band lies 0.96 eV higher. The lowest structure that kept those electrons localised wasn't the best at that charge back at the usual k-point. A DX centre isn't ruled out.", "These further numbers aren't settled. A state at a charge of 0 isn't counted, since some of the charge is in a band. If it is counted, then by HSE06's own states, at +1 and 0, (+1/0) lies 0.21 eV inside the conduction band. The energy of so spread an electron depends on the cell. At its one k-point, the perfect crystal's lowest empty level lies 0.66 eV above the conduction-band bottom, and the electron gains up to 0.15 eV by exchange with itself.", "A shallow level's depth isn't the hybrid's own, since the model takes its mass and permittivity from the study in r²SCAN. HSE06 often makes so wide a gap too narrow, by a few tenths of an eV or, in the widest, by over 2 eV, so levels may lie further from one edge or both than is given, and one just inside the true gap may be missed.", "Another form of this crystal is 3 meV per atom lower, so this one may be unstable to a distortion that this supercell can't hold."], "on_the_method": {"known_error": "Twenty donors' levels were 0.13 eV from measured ones on average, but the eight deeper than 0.1 eV were 0.3 off and the worst 1.2."}}, "run_times": {"this_property": ["Our DFT code, r²SCAN single point, 2 runs (5 atoms): 3 s (500 k-points) and 4 s (5×5×5 k-mesh) on 4 vCPUs (Intel Xeon).", "Our DFT code, HSE06 single point with band energies (5 atoms, 5×5×5 k-mesh, bands at 2 k-points): 6 s on 16 vCPUs (AMD EPYC).", "Our DFT code, r²SCAN single point with band energies (5 atoms, 256 k-points, bands at 4 k-points): 5 s on 4 vCPUs (Intel Xeon).", "Our DFT code, r²SCAN DFPT Γ-point phonons, permittivity and Born charges with their ground state (5 atoms, 256 k-points, further k-points of its own for the field's response): 31 s on 4 vCPUs (AMD EPYC).", "pydefect, finite-size charge corrections, 11 runs: 2 to 4 s each on 4 vCPUs, summing to 27 s.", "Its runs, timed or not, include those on the perfect crystal, and the semilocal search for the defect's structures."]}}